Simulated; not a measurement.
{"formula": "Tb7RhBr12", "space_group": "R-3", "property": "orbital make-up of the electronic states", "method": {"name": "r²SCAN+rVV10, with Löwdin's projections of the states", "program": "our DFT code", "known_error": "In our tests on 61 crystals, our DFT code and VASP agreed within 0.05 eV on a centre and 1 point on a share nine times in ten, but another choice of orbitals often changes a share by 10 to 60% of itself, and typically moves a centre by 0.1 eV, or by 0.3 for an early metal's d and 0.7 for a metal's p."}, "notes": ["Our DFT code projects the states on free atoms' orbitals, made orthogonal by Löwdin's method, and our own script averages over energy, so counts and shares are approximate.", "A shell's centre is the mean energy of the middle 80% of its filled states, over all its element's atoms, and its marks are the means around their 10% and 90% points. Its count includes its share of the bonds, so a formally empty shell has one too.", "Energies are from the valence-band top, and states are counted down to −12 eV, or −17 for Tb 5d and Br 4p. A shell may have gaps between its marks, so its centre is a mean and needn't be a level. Weight in a distant band can pull a mark far out, and the centre too.", "The shares of the highest filled and the lowest empty state are means over any states that are degenerate with them. Those within 0.3 eV can differ, since a flatter band nearby can outweigh that state.", "The rest of the states lies in shells that aren't named, such as most elements' outer s, or in no orbital, as between the atoms. Most metals' empty p shells aren't projected on, so their neighbours' counts and shares take in part of that weight.", "The d shell of Tb is wide enough to take in part of the neighbours' states, so its weight in the filled states can be too high.", "These states are calculated without spin–orbit coupling, which would split Br 4p.", "The remaining notes are on the crystal's structure and ground state.", "Tb is calculated as trivalent, with its 4f electrons held in the core, so their moment and levels are left out. Its PAW file is pslibrary's, regenerated with an added f projector that was set by agreement with VASP."], "caution": "The crystal's structure or ground state is in some doubt; see the notes after the results.", "structure": {"cell": {"a": 14.581, "c": 10.064}, "sites": [["Tb", "3a", 0, 0, 0], ["Tb", "18f", 0.0455, 0.1673, 0.3505], ["Rh", "3b", 0, 0, 0.5], ["Br", "18f", 0.0187, 0.5877, 0.1612], ["Br", "18f", 0.0495, 0.1798, 0.8434]], "relaxed_in": "r²SCAN+rVV10", "starting_structure": "a calculated one from the Materials Project"}, "values": {"filled_shells": {"Tb 5d": {"electrons_per_atom": 1.8, "centre_eV": -3.33, "lower_mark_eV": -6.3, "upper_mark_eV": -0.2}, "Rh 4d": {"electrons_per_atom": 8.0, "centre_eV": -3.15, "lower_mark_eV": -3.3, "upper_mark_eV": -3.0}, "Br 4p": {"electrons_per_atom": 5.3, "centre_eV": -5.45, "lower_mark_eV": -6.4, "upper_mark_eV": -4.5}}, "shares_within_0.3_eV_of_the_valence_band_top_percent": {"Tb 5d": 73, "Br 4p": 9, "the rest": 18}, "shares_within_0.3_eV_of_the_conduction_band_bottom_percent": {"Tb 5d": 80, "Br 4p": 10, "Rh 4d": 3, "the rest": 7}, "shares_of_the_highest_filled_state_percent": {"Tb 5d": 72, "Br 4p": 9, "the rest": 19}, "shares_of_the_lowest_empty_state_percent": {"Tb 5d": 81, "Br 4p": 11, "Rh 4d": 1, "the rest": 7}}, "ground_state": {"method": "r²SCAN+rVV10", "program": "our DFT code", "energy_above_hull_meV_per_atom": 7, "magnetic_order_without_4f_moments": "none"}, "notes_on_the_results": {"notes": ["The remaining notes are on the crystal's structure and ground state.", "In r²SCAN+rVV10, a gap as narrow as this crystal's is often half the real one, or less."]}, "run_times": {"this_property": ["Our DFT code, r²SCAN+rVV10 single point with density of states (20 atoms, 4×4×4 k-mesh, 7×7×7 k-mesh for the density of states): 51 s on 16 vCPUs (AMD EPYC)."]}}